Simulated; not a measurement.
{"film": "amorphous In–Ga–Zn oxide (In:Ga:Zn = 1:4:1)", "defect": "an oxygen vacancy", "method": "Plane-wave PAW DFT in VASP 6.6.1, with the potentials In_d, Ga_d_GW, Zn, O and H, at 450 eV, in a periodic amorphous cell of about 72 metal atoms, made self-consistent at the one k-point (¼, ¼, ¼). Each run begins with a rough one in PBEsol, which in a charged cell gives a BRMIX warning, as it starts from neutral atoms. Every run is a single point at a structure that r²SCAN relaxed in our DFT code, in a cell that a learned potential had quenched. A defect's structure is a minimum from a search about one site. It needn't be the lowest there, nor its charge the stable one. The cell has one defect for about 100 O, and a uniform background cancels any charge. Its O are matched to the perfect film's by the least movement, which also names any vacant site, and a distance from the defect is from the nearest of that site and its H. The O K edge is the absorption of X-rays by one O's 1s electron, in the dipole approximation, as the mean of three polarisations. The cell is made self-consistent, without spin, with a whole 1s electron or half of one taken from that O and from the cell, in the meta-GGA r²SCAN or LAK. With that density held, the empty levels are found at four special k-points. A line's energy is its level, plus the cost in total energy of the whole hole in the same functional, plus one constant for each method, which puts crystalline ZnO's highest peak at 537.6 eV, the median of seven published spectra, which span 1.1 eV. Lines are Gaussians, 1 eV wide at half height, and there are no vibrations or excitations of a second electron. Everything is for 528 to 548 eV. The edge is where the cross-section first reaches 0.25 Mb, the mean energy is weighted by it, and a peak is a maximum that stands out by 3% of the highest. An initial-state shift is the depth of r²SCAN's 1s level with no hole, less the mean in the perfect cell. For that, the levels of the half of the atoms that lie furthest from the defect are aligned with the perfect cell's. The O is the hydroxyl's, or at a vacancy the one within 4 Å whose level the vacancy changes most, up or down. It's compared with the O at the same site of the perfect film. A film's spectrum would be the mean over all its O. The initial-state shifts aren't corrected for the charged defect's periodic images or background. In, Ga and Zn count as bonded to O within 2.65, 2.35 and 2.5 Å, and to H within 2.45, 2.2 and 2.25, and H to O within 1.3.", "film's_making": "The film is modelled by 8 cubic, periodic and stoichiometric cells of 174 atoms, with no surface and no hydrogen of their own. A learned potential cooled each from a melt, at 10 K/ps from 1,900 to 700 K, at no pressure. r²SCAN relaxed the cells to zero pressure, though a cube keeps a shear stress of about 1 GPa, and aged them: it put a vacancy (neutral, and +2) or a proton at each O, or a hydride beside each metal atom, relaxed, undid that and relaxed again, and kept any form that was over 0.04 eV lower with no O–O or metal–metal bond. A wider search can still find lower ones. A sputtered or ALD film isn't made so, and its structure may differ.", "known_errors": "At three sites in r²SCAN with a whole hole, a 3×3×3 mesh in place of the four k-points changed the cross-section by 1% on average, and moved the edge and peaks by at most 0.1 eV, though a faint peak can come or go. No larger cell was tried, and no second code has repeated a spectrum.", "lab_check": "Six measured peaks of crystalline β-Ga₂O₃, In₂O₃ and Mg(OH)₂ were compared with our nearest ones. On the scale that we had fixed beforehand, from the highest peaks of ZnO and MgO, r²SCAN's with a whole hole were 1.0 eV off on average, or 30% of the peaks' spacing, which misses our bar of 15%. That matched different peaks of MgO, so after seeing the spectra we set the scale here on ZnO alone. On it the miss is 0.5 eV (15%) with a whole hole in either functional, which is no fresh test. Half a hole does as well on the oxides, but gives no separate first peak in the hydroxide. The heights weren't checked, and we found no measured spectrum of a film like these or of a defect.", "series": "O K edges: oxygen vacancies in amorphous In–Ga–Zn oxide (In:Ga:Zn = 1:4:1)", "cell": {"name": "cell 2, site 75", "atoms_with_no_defect": "In12 Ga48 Zn12 O102", "side_Å": 12.82, "film's_density_g/cm³": 5.53}, "charge": "+2", "metals_about_the_vacant_site_in_the_perfect_film": "InGa2", "atoms_within_4_Å_of_the_defect_or_described_below,_by_their_numbers_in_this_cell,_xyz_in_Å": "the vacant site: 0.00 0.00 0.00; In 11: 0.14 1.25 -1.76; O 146: 1.96 0.05 -1.56; O 114: 1.07 2.40 -0.37; O 112: -2.17 0.53 1.44; Ga 27: -2.20 -1.23 0.98; Ga 46: 2.54 -1.10 -0.14; O 88: -0.79 -2.26 1.41; O 101: -2.57 -0.74 -0.79; O 148: 1.41 -2.52 -0.52; O 126: 3.05 0.47 0.72; In 6: -3.03 1.40 -0.27; O 98: -1.22 0.41 -3.17; Ga 55: 2.85 1.83 -0.66; O 124: -1.83 2.44 -1.64; Ga 54: -2.31 -1.04 -2.59; Ga 37: 0.40 -3.58 0.92; O 143: 1.24 -0.11 3.76; O 96: -1.26 3.24 1.99", "O": "atom 146", "is": "the most changed O within 4 Å", "neighbours_(and_how_many_O_each_metal_has)": "Ga at 1.92 Å (4 O), In at 2.15 Å (5 O), Ga at 2.18 Å (5 O), In at 2.19 Å (5 O)", "from_the_defect_Å": 2.5, "in_the_perfect_film": "Ga at 1.89 Å (4 O), In at 2.11 Å (5 O), Ga at 2.16 Å (5 O), In at 2.21 Å (6 O)", "moved_from_there_Å": 0.35, "initial-state_shift_in_r²SCAN_eV": 0.37, "of_which_the_change_from_the_perfect_film_eV": 0.5, "absorption_in_the_perfect_film": {"cross-section_in_Mb_at_every_0.5_eV_from_528_eV": {"r²SCAN, whole hole": "0.00 0.00 0.00 0.00 0.00 0.00 0.01 0.04 0.13 0.31 0.54 0.74 0.90 1.02 0.92 0.66 0.64 0.87 1.06 1.04 0.92 0.81 0.68 0.61 0.64 0.68 0.64 0.57 0.52 0.47 0.40 0.33 0.30 0.28 0.26 0.28 0.33 0.38 0.38 0.34 0.28", "r²SCAN, half a hole": "0.00 0.00 0.00 0.00 0.00 0.01 0.03 0.08 0.18 0.31 0.47 0.61 0.80 0.95 0.93 0.76 0.71 0.87 1.05 1.08 1.05 1.05 0.99 0.87 0.85 0.88 0.83 0.77 0.75 0.65 0.51 0.43 0.37 0.32 0.33 0.37 0.43 0.47 0.43 0.36 0.31", "LAK, whole hole": "0.00 0.00 0.00 0.00 0.00 0.00 0.01 0.05 0.15 0.32 0.53 0.70 0.87 1.02 0.91 0.67 0.68 0.86 0.97 0.94 0.86 0.77 0.63 0.58 0.62 0.67 0.64 0.56 0.52 0.49 0.42 0.35 0.31 0.27 0.25 0.28 0.33 0.37 0.36 0.32 0.27"}, "peaks_in_eV_(and_Mb)": {"r²SCAN, whole hole": "534.6 (1.03), 537.2 (1.08), 540.5 (0.68), 546.8 (0.39)", "r²SCAN, half a hole": "534.7 (0.97), 537.3 (1.09), 546.5 (0.47)", "LAK, whole hole": "534.6 (1.02), 537.1 (0.98), 540.5 (0.67), 546.7 (0.37)"}, "edge_eV": {"r²SCAN, whole hole": 532.36, "r²SCAN, half a hole": 532.28, "LAK, whole hole": 532.31}, "mean_energy_eV": {"r²SCAN, whole hole": 538.74, "r²SCAN, half a hole": 539.12, "LAK, whole hole": 538.73}}, "absorption_with_the_defect": {"cross-section_in_Mb_at_every_0.5_eV_from_528_eV": {"r²SCAN, whole hole": "0.00 0.00 0.00 0.00 0.00 0.01 0.07 0.18 0.37 0.66 0.81 0.78 0.75 0.84 0.88 0.88 0.81 0.66 0.60 0.56 0.53 0.56 0.61 0.61 0.73 0.81 0.74 0.66 0.60 0.53 0.44 0.36 0.31 0.29 0.28 0.29 0.33 0.38 0.42 0.41 0.37", "r²SCAN, half a hole": "0.00 0.00 0.00 0.00 0.00 0.03 0.10 0.23 0.41 0.63 0.75 0.74 0.74 0.83 0.96 1.06 1.00 0.86 0.73 0.62 0.59 0.64 0.66 0.75 0.87 0.92 0.93 0.90 0.84 0.71 0.55 0.44 0.39 0.35 0.34 0.36 0.41 0.46 0.48 0.46 0.41", "LAK, whole hole": "0.00 0.00 0.00 0.00 0.00 0.04 0.13 0.21 0.41 0.66 0.76 0.71 0.69 0.79 0.88 0.90 0.79 0.65 0.59 0.52 0.50 0.54 0.57 0.56 0.67 0.77 0.72 0.64 0.58 0.53 0.45 0.36 0.31 0.29 0.28 0.29 0.33 0.38 0.41 0.40 0.36"}, "peaks_in_eV_(and_Mb)": {"r²SCAN, whole hole": "533.1 (0.82), 535.4 (0.89), 540.4 (0.81), 547.2 (0.42)", "r²SCAN, half a hole": "535.6 (1.06), 540.9 (0.93), 547.0 (0.48)", "LAK, whole hole": "533.0 (0.76), 535.4 (0.90), 540.5 (0.77), 547.0 (0.41)"}, "edge_eV": {"r²SCAN, whole hole": 531.74, "r²SCAN, half a hole": 531.58, "LAK, whole hole": 531.64}, "mean_energy_eV": {"r²SCAN, whole hole": 538.67, "r²SCAN, half a hole": 538.93, "LAK, whole hole": 538.65}}, "change_from_the_perfect_film_eV": {"edge": {"r²SCAN, whole hole": -0.62, "r²SCAN, half a hole": -0.7, "LAK, whole hole": -0.68}, "mean energy": {"r²SCAN, whole hole": -0.07, "r²SCAN, half a hole": -0.19, "LAK, whole hole": -0.09}}, "run_times": ["r²SCAN ground state, with core levels and field gradients, in VASP, 2 runs (173 to 174 atoms): 726 to 918 s each on 16 vCPUs (AMD EPYC).", "r²SCAN single point with a core hole, and its absorption at that density, in VASP, 2 runs (173 to 174 atoms): 2,584 to 3,653 s each on 16 vCPUs (AMD EPYC).", "r²SCAN single point with half a core hole, and its absorption at that density, in VASP, 2 runs (173 to 174 atoms): 2,463 to 2,994 s each on 16 vCPUs (AMD EPYC, Intel Xeon).", "LAK single point with a core hole, and its absorption at that density, in VASP, 2 runs (173 to 174 atoms): 2,461 to 2,586 s each on 16 vCPUs (AMD EPYC).", "LAK ground state, with core levels and field gradients, in VASP, 2 runs (173 to 174 atoms): 947 to 1,434 s each on 16 vCPUs (AMD EPYC)."]}